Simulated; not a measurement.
{"formula": "TiPO4", "space_group": "C2/c", "property": "Bader charges", "method": {"name": "r²SCAN+U (U = 1.4 eV on Ti), with Bader's analysis of the density", "program": "our DFT code", "known_error": "In our tests on over 100 crystals, our DFT code's and VASP's mean charges of an element differed by 0.01 e in the median, and by about 0.3 e at most, in perchlorates, where our DFT code's match a calculation with all the electrons."}, "notes": ["Sites are numbered by element in the order of the structure's list, and are given only where an element's atoms differ by 0.05 e or more.", "A Bader charge is not an oxidation state: in a salt it's usually smaller, and in an alloy it also counts how the atoms share the space.", "Our own script averages the atoms' charges, and gives any maximum of the density on a bond between two like atoms of a non-metal or metalloid to those atoms.", "The remaining notes are on the crystal's structure and ground state.", "The crystal's structure is within 0.1 Å of space group R-3c.", "r²SCAN+U can choose the wrong magnetic order, or give one to a crystal that really has none.", "A U can give moments to a compound with one d electron that really has none, as it does the metal SrVO₃, and VO₂, whose ions really pair.", "With a U, an order of the d orbitals can distort a crystal far more than it really does."], "caution": "The crystal's structure or ground state is in some doubt; see the notes after the results.", "structure": {"cell": {"a": 14.497, "b": 8.703, "c": 8.419, "beta": 123.19}, "sites": [["Ti", "4c", 0.25, 0.25, 0], ["Ti", "8f", 0.1074, 0.2493, 0.1413], ["P", "4e", 0, 0.5427, 0.25], ["P", "8f", 0.1462, 0.1041, 0.5445], ["O", "8f", 0.0341, 0.146, 0.5053], ["O", "8f", 0.0565, 0.4454, 0.1784], ["O", "8f", 0.0914, 0.3506, 0.9047], ["O", "8f", 0.161, 0.1605, 0.3897], ["O", "8f", 0.167, 0.0715, 0.0595], ["O", "8f", 0.2315, 0.175, 0.7424]], "relaxed_in": "r²SCAN+U (U = 1.4 eV on Ti)", "starting_structure": "a calculated one from the Materials Project"}, "values": {"mean_charges_e": {"Ti": 2.15, "P": 3.91, "O": -1.51}, "charges_of_unlike_sites_e": {"Ti1": 1.97, "Ti2": 2.24}, "mean_basin_volumes_Å3": {"Ti": 8.6, "P": 2.8, "O": 15.4}}, "ground_state": {"method": "r²SCAN+U", "program": "our DFT code", "energy_above_hull_meV_per_atom": 49, "magnetic_order": "ferromagnetic", "kind_of_order_is_decided_in_this_method": false}, "notes_on_the_results": {"notes": ["The remaining notes are on the crystal's structure and ground state.", "The crystal's relaxation began in space group R-3c with 36 atoms in the primitive cell, and didn't keep that symmetry.", "The crystal lies 49 meV per atom above another structure of this formula, a measured one (COD 8103856) in space group Cmcm.", "The magnetic order is undecided, since the lowest states are too close to rank with confidence."]}, "run_times": {"this_property": ["Our DFT code, r²SCAN+U single point with Bader charges (36 atoms, 108 k-points, spin-polarised): 1.8 min on 16 vCPUs (Intel Xeon)."]}}